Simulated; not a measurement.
{"formula": "Ca3Ag8", "space_group": "Im-3m", "property": "vacancy", "of": {"defect": "Ca vacancy", "charge": 0}, "method": {"name": "r²SCAN supercell, relaxed in a fixed cell", "program": "dft", "known_error": "In 25 pure metals the vacancy's energy was 0.3 eV from the measured one on average and up to 1.1 eV off; no alloy or metallic compound was checked, and of magnetic compounds only two oxides, whose O vacancies were 0.3 and 0.9 eV too high."}, "notes": ["It is in a supercell of 66 atoms that repeats every 9.9 Å.", "In the compound the chemical potential of Ca is at most its element's, and wherever it is lower, the vacancy costs less by as much."], "structure": {"cell": {"a": 9.919}, "sites": [["Ca", "12e", 0.2825, 0, 0], ["Ag", "8c", 0.25, 0.25, 0.25], ["Ag", "24h", 0, 0.3393, 0.3393]], "relaxed_in": "r²SCAN", "starting_structure": "a calculated one from the Materials Project"}, "values": {"formation_energy_with_its_atom_put_in_its_element_eV": 1.87, "the_same_with_no_atom_moved_eV": 2.01, "element_as": "fcc Ca (space group Fm-3m)", "change_of_net_moment_muB": 0.0}, "ground_state": {"method": "r²SCAN", "program": "dft", "energy_above_hull_meV_per_atom": 38, "magnetic_order": "none"}, "notes_on_the_results": {"notes": ["Relaxing moves the nearest atoms: 12 Ag by between 0.12 Å inwards and 0.18 Å outwards.", "A learned potential (PET-OMat) gave DFT its first guess, and found no other low minimum by pushing the atoms around this vacancy."]}, "run_times": {"this_property": ["The learned potential PET-OMat, relaxations of a supercell with a vacancy (65 atoms, 1 defect position): 55 s on 16 vCPUs (AMD EPYC).", "r²SCAN relaxation in a fixed cell, 2 runs (16 k-points, 4 steps): 2.9 min (65 atoms) and 3.1 min (66 atoms) on 4 vCPUs (Intel Xeon Platinum 8488C).", "r²SCAN single point, 5 runs: from 29 s (22 atoms, 48 k-points) to 5.3 min (65 atoms, 16 k-points, spin-polarised) on 4 vCPUs, summing to 14 min.", "r²SCAN single point (65 atoms, 100 k-points): 7 s on one H100 GPU.", "Together these used 96 vCPU-minutes and 7 s of an H100.", "Its runs, timed or not, include those on the perfect crystal, but not any shared ones behind its element's energy."]}}